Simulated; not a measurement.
{"formula": "BaSe3", "space_group": "P-42_1m", "property": "point defect", "of": {"defect": "P on Se's site", "site": ["Se", "2c", 0, 0.5, 0.1713]}, "method": {"name": "HSE06 supercell at one k-point, with the atoms held where r²SCAN+rVV10 left them after a search in PBEsol, and corrected for its size", "program": "VASP 6.6.1, with our DFT code for the band gap and the permittivities, and pydefect 0.10.1 for the correction", "known_error": "Only two deep acceptors' levels were checked, which were 0.06 and 0.13 eV deeper than measured."}, "notes": ["Charges from +1 to −1 were calculated, in a supercell of 48 atoms whose images lie 10.3 Å apart. There, at one mean-value k-point, away from Γ, VASP relaxed eleven defect structures with PBEsol, and then, with r²SCAN+rVV10, the best at each charge that the defect held. A relaxation stops, often at its first step in the second functional, once it is predicted to gain under 4 meV more in the first or 8 meV in the second, and that gain is counted. One that runs out of steps may have up to 50 meV left. The size correction (after Kumagai and Oba) uses a static permittivity of 12.3 to 13.9 by axis. Of two sites it is on the one that is lowest at a charge of −1, by 1.32 eV in PBEsol. Its other charges were started only there, and on another site its levels may differ.", "Only the nearest neighbours are listed, so longer bonds may be left out.", "The remaining notes are on the crystal's structure and ground state.", "The gap in r²SCAN+rVV10 is typically 20 to 30% too narrow, by our tests."], "caution": "The crystal's structure or ground state is in some doubt; see the notes after the results.", "values": {"host_band_gap_eV": 1.91, "stable_charges": [1, 0, -1], "transition_levels": [{"charges": "+1/0", "above_valence_band_eV": 0.17, "below_conduction_band_eV": 1.75}, {"charges": "0/-1", "above_valence_band_eV": 0.92, "below_conduction_band_eV": 0.99}]}, "structure": {"cell": {"a": 7.297, "c": 4.233}, "sites": [["Ba", "2a", 0, 0, 0], ["Se", "2c", 0, 0.5, 0.1713], ["Se", "4e", 0.1917, 0.6917, 0.4848]], "relaxed_in": "r²SCAN+rVV10", "starting_structure": "a measured one from the Crystallography Open Database"}, "ground_state": {"method": "r²SCAN+rVV10", "program": "our DFT code", "energy_above_hull_meV_per_atom": 0, "magnetic_order": "none"}, "notes_on_the_results": {"notes": ["VASP then ran HSE06 on four of the defect's structures and on the perfect cell, with the atoms held. Those are the states that were stable in r²SCAN or might become so, and the hybrid hasn't tested any other charge. The valence-band top is the perfect cell's highest level, moved by r²SCAN's step from its k-point to the true top, and the gap of 1.9 eV is HSE06's by our DFT code.", "As the Fermi level rises through the gap, the defect's charge goes from +1 to 0, then −1. (+1/0) lies 0.17 eV above the valence-band top and 1.75 eV below the conduction-band bottom. (0/−1) lies 0.92 eV above the valence-band top and 0.99 eV below the conduction-band bottom.", "Counting from the valence-band top, the study from r²SCAN+rVV10's energies, in the same gap, has (+1/0) at 0.23 eV; (0/−1) at 0.92 eV.", "At a charge of −1, it has 3 Se at 2.27 to 2.37 Å, where Se had 2 Se at 2.38 Å, and lies 0.6 Å off the site. At a charge of 0, with one unpaired electron and 58% of the atoms' spin on one Se and one P, it has 3 Se at 2.23 to 2.35 Å, where Se had 2 Se at 2.38 Å, and lies 0.9 Å off the site. At a charge of +1, it has 2 Se at 2.18 Å, where Se had 2 Se at 2.38 Å.", "The remaining notes are on the crystal's structure and ground state.", "Learned potentials relaxed some other structures of this formula and put them higher, and DFT didn't calculate them, so one may still be lower."]}, "run_times": {"this_property": ["Our DFT code, r²SCAN single point, 2 runs (8 atoms): 6 s (48 k-points) and 14 s (160 k-points) on 4 vCPUs (Intel Xeon 6975P-C).", "Our DFT code, r²SCAN single point with band energies, 5 runs (8 atoms): from 6 s (48 k-points, bands at 6 k-points) to 34 s (48 k-points, bands at 47 k-points) on 4 vCPUs, summing to 68 s.", "Our DFT code, HSE06 single point with band energies (8 atoms, 64 k-points, bands at 1 k-point): 53 s on 16 vCPUs (AMD EPYC).", "Our DFT code, r²SCAN DFPT Γ-point phonons, permittivity and Born charges with their ground state (8 atoms, 90 k-points, further k-points of its own for the field's response): 52 s on 16 vCPUs (AMD EPYC).", "pydefect, finite-size charge corrections, 26 runs: 2 to 3 s each on 4 vCPUs, summing to 59 s.", "Its runs, timed or not, include those on the perfect crystal, and the semilocal search for the defect's structures."]}}